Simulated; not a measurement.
{"formula": "RuO2", "space_group": "P4_2/mnm", "property": "the phonon spectrum, its stability, and the vibrational entropy and zero-point energy", "method": {"name": "harmonic phonons, starting from the crystal as relaxed in r²SCAN", "program": "dft", "settings": {"functional": "PBEsol"}, "run_in": "PBEsol", "as_run": ["The crystal was first relaxed again in that method, from 10.48 to 10.28 Å³ per atom. There it has lost its moments, so these are the phonons of another electronic state."], "by_quantity": ["standard entropy: PBEsol, harmonic, at 298 K, on the crystal relaxed again in that", "heat capacity: PBEsol, harmonic, at constant volume, at 298 K, on the crystal relaxed again in that", "highest phonon at Γ without LO–TO splitting: PBEsol, harmonic, on the crystal relaxed again in that"], "in_general": "Force constants come from frozen waves, after relaxing the crystal again if the functional is another, and the LO–TO splitting from Born charges. Anharmonicity is left out, so a structure that heat keeps stable can have imaginary modes. Soft modes depend strongly on the cell, and therefore on the functional. Nine in ten simple crystals' entropies lie within 6% of measured ones (76 tests; CRC Handbook; Robie and Hemingway, 1995). The DFT code gives the forces and Born charges. Our own scripts find the force constants and frequencies at the calculated wavevectors. phonopy interpolates between them, and the scripts sum over its modes.", "caveats": ["The ground state's runs didn't search the filling of the open d or f shell, so a state of lower energy, perhaps with a gap, may have been missed."]}, "notes": ["Dispersion: every mode's frequency in cm⁻¹ along three lines from Γ, in the reciprocal axes of the conventional cell, up to the wave that doubles the primitive cell. A point with * is interpolated."], "values": {"has_no_imaginary_phonon_by_PBEsol": true, "lowest_optical_phonon_at_Γ_(negative_if_imaginary)_by_PBEsol_in_cm⁻¹": 180, "highest_phonon_at_Γ_without_the_LO_shift_by_PBEsol_in_cm⁻¹": 715, "lowest_phonon_among_the_waves_that_double_the_cell_(negative_if_imaginary)_by_PBEsol_in_cm⁻¹": 53, "most_imaginary_phonon_(negative_or_0_if_there_is_none)_by_PBEsol_in_cm⁻¹": 0, "top_of_the_phonon_spectrum_by_PBEsol_in_cm⁻¹": 715, "mean_phonon_frequency_by_PBEsol_in_cm⁻¹": 410, "ratio_of_the_lowest_phonon_gap's_upper_edge_to_its_lower_(1_if_there_is_no_gap)_by_PBEsol": 1.07, "zero-point_energy_by_PBEsol_in_meV_per_atom": 76.3, "vibrational_entropy_at_298_K_by_PBEsol_in_J/(K·mol_of_atoms)": 14.9, "harmonic_heat_capacity_at_298_K_by_PBEsol_in_J/(K·mol_of_atoms)": 17.9}, "structure": {"cell": {"a": 4.497, "c": 3.11}, "sites": [["Ru", "2a", 0, 0, 0], ["O", "4f", 0.3045, 0.3045, 0]], "relaxed_in": "r²SCAN", "starting_structure": "a measured one from the Crystallography Open Database"}, "notes_on_the_results": {"notes": ["Harmonic phonons with PBEsol, by frozen waves at 7 distinct wavevectors, interpolated by phonopy from a superlattice that is at least 10 Å across. The crystal was first relaxed again in that method, from 10.48 to 10.28 Å³ per atom. There it has lost its moments, so these are the phonons of another electronic state. The electrons are smeared by 0.15 eV, which weakens any anomaly that comes from the Fermi surface.", "Structure in PBEsol: {\"group\": \"P4_2/mnm\", \"cell\": {\"a\": 4.465, \"c\": 3.093}, \"sites\": [[\"Ru\", \"2a\", 0, 0, 0], [\"O\", \"4f\", 0.3061, 0.3061, 0]]} Neighbours: Ru has 6 O (2 at 1.93 and 4 at 1.97 Å) [RuO₆ octahedron, angles 77 to 103°]. O has 3 Ru (1 at 1.93 and 2 at 1.97 Å). The shortest Ru–Ru distance is 3.09 Å.", "Stability: no mode is imaginary at the wavevectors that were calculated, and the interpolation finds none between them, though it can miss a weak instability to a uniform strain.", "At Γ the optical modes are at 180, 189, 286 (×2), 415, 428 (×2), 511 (×2), 560, 591, 630, 644 (×2) and 715 cm⁻¹. No mode elsewhere is higher.", "On the zone's boundary, where a wave doubles the cell, the lowest mode at each point is 53 cm⁻¹ at M, 139 cm⁻¹ at X, 172 cm⁻¹ at R, 212 cm⁻¹ at A and 217 cm⁻¹ at Z. The softest has 86% of its kinetic energy on Ru and 14% on O, and moves the atoms mostly perpendicular to c. Ru moves furthest.", "Branches, with each element's share of their kinetic energy: 10 from 0 to 453 cm⁻¹ (56% Ru, 44% O); 8 from 484 to 715 cm⁻¹ (94% O). The gap between them is 31 cm⁻¹ wide, and the frequency of its upper edge is 1.07 times that of its lower edge.", "The mean frequency is 410 cm⁻¹. By element it is 252 for Ru and 489 for O. At 298 K the root-mean-square displacement along one axis, averaged over all directions, is 0.049 Å for Ru and 0.065 Å for O.", "The zero-point energy is 76.3 meV per atom, and the vibrational free energy, with it, is 58 meV per atom at 298 K, −13 at 600 K and −162 at 1000 K. At 298 K the entropy is 14.9 and the heat capacity at constant volume 17.9 J/(K·mol of atoms), which is 72% of 3R. These leave out anharmonicity, thermal expansion and the electrons' part.", "Along (ζ, 0, 0), ζ = 0: 0 (×3), 180, 189, 286 (×2), 415, 428 (×2), 511 (×2), 560, 591, 630, 644 (×2), 715; ζ = 1/8*: 43, 55, 61, 185, 188, 282, 284, 411, 423, 426, 505, 508, 560, 592, 626, 643, 649, 712; ζ = 1/4*: 82, 106, 118, 174, 206, 272, 282, 390, 418, 422, 495, 500, 564, 592, 621, 638, 659, 703; ζ = 3/8*: 114, 151, 158, 167, 216, 252, 292, 357, 416, 417, 486, 489, 572, 588, 619, 631, 671, 692; ζ = 1/2: 139 (×2), 182 (×2), 225 (×2), 321 (×2), 415 (×2), 484 (×2), 580 (×2), 623 (×2), 682 (×2).", "Along (ζ, ζ, 0), ζ = 0: as above; ζ = 1/8*: 24, 57, 110, 182, 196, 269, 292, 403, 421, 427, 505, 505, 555, 597, 626, 638, 654, 708; ζ = 1/4*: 46, 98, 168, 189, 223, 228, 305, 362, 426, 431, 500, 501, 548, 605, 627, 632, 663, 694; ζ = 3/8*: 55, 127, 128, 152, 251, 256, 311, 324, 443, 445, 508, 510, 563, 592, 633, 635, 664, 676; ζ = 1/2: 53 (×2), 142 (×2), 268 (×2), 311 (×2), 453 (×2), 518 (×2), 576 (×2), 640 (×2), 664 (×2).", "Along (0, 0, ζ), ζ = 0: as above; ζ = 1/8*: 62 (×2), 108, 206, 225, 284 (×2), 416, 418 (×2), 518 (×2), 540, 578, 626, 641 (×2), 702; ζ = 1/4*: 123 (×2), 192, 264, 278 (×2), 283, 394 (×2), 415, 504, 527 (×2), 553, 606, 633 (×2), 656; ζ = 3/8*: 178 (×2), 225, 262 (×2), 295, 328, 365 (×2), 405, 496, 524 (×2), 536, 577, 592, 623 (×2); ζ = 1/2: 217 (×2), 237 (×2), 251 (×2), 352 (×2), 377 (×2), 515 (×2), 519 (×2), 566 (×2), 618 (×2)."]}, "run_times": {"this_calculation": ["PBEsol single point, 9 runs (6 atoms): from 3 s (1,408 k-points) to 32 s (1,408 k-points, spin-polarised) on 4 vCPUs, summing to 3.1 min.", "PBEsol single point, 18 runs: from 10 s (12 atoms, 768 k-points) to 48 s (24 atoms, 384 k-points) on 16 vCPUs, summing to 7.1 min.", "PBEsol relaxation, 2 runs (6 atoms): 11 s (588 k-points, 6 steps) and 20 s (1,408 k-points, 4 steps) on 4 vCPUs.", "phonopy, phonon spectrum and thermal properties from given force constants (6 atoms): 2 s on 4 vCPUs (AMD EPYC).", "phonopy, phonon dispersion from given force constants (6 atoms): 1 s on 4 vCPUs (AMD EPYC).", "Together these used 2.1 vCPU-hours."]}}